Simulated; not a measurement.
{"formula": "Sc2Mg3Zr3", "space_group": "Amm2", "property": "magnetic ordering temperature, exchange couplings and magnons", "method": {"name": "r²SCAN linear response, with a classical Monte Carlo", "program": "The DFT code and UppASD 6.0.2"}, "notes": ["The spins are turned slightly, with all the electrons free to relax, and the energy is mapped on E = −Σ J e·e over pairs of unit vectors, so a positive J favours parallel spins.", "The response is on a k-mesh of 288 points, with 172 empty bands and a smearing of 0.1 eV.", "The model leaves out anisotropy, which can hold a collinear order against a small gain.", "The Curie–Weiss temperature is much rougher than an ordering temperature, and can have the wrong sign where couplings compete.", "A coupling's neighbours are the number of such pairs that an atom of its first site has, on average.", "An element's sites are numbered as they come in the structure."], "caution": "Some of these results are doubtful; see the notes after them.", "structure": {"cell": {"a": 5.066, "b": 6.291, "c": 11.618}, "sites": [["Sc", "2a", 0, 0, 0], ["Sc", "2b", 0.5, 0, 0.3405], ["Mg", "2a", 0, 0, 0.5031], ["Mg", "4e", 0.5, 0.2426, 0.0967], ["Zr", "2b", 0.5, 0, 0.8362], ["Zr", "4d", 0, 0.2404, 0.7592]], "relaxed_in": "r²SCAN", "starting_structure": "a calculated one from the Open Quantum Materials Database"}, "values": {"neel_temperature_K": null, "mean_field_temperature_K": null, "curie_weiss_temperature_K": -2.3, "model_keeps_the_order": false, "magnon_bandwidth_meV": null, "mean_spins_with_what_they_induce_μB": {"Sc1": 0.29, "Zr2": 0.28}, "chief_couplings": [{"pair": "Zr2–Zr2", "distance_Å": 3.03, "neighbours": 1, "spins": "opposed", "J_meV": -2.28}, {"pair": "Zr2–Zr2", "distance_Å": 3.27, "neighbours": 1, "spins": "parallel", "J_meV": -1.93}, {"pair": "Zr2–Zr2", "distance_Å": 5.81, "neighbours": 2, "spins": "half opposed", "J_meV": 2.42}, {"pair": "Zr2–Zr2", "distance_Å": 6.03, "neighbours": 2, "spins": "opposed", "J_meV": -1.06}, {"pair": "Zr2–Zr2", "distance_Å": 6.29, "neighbours": 1, "spins": "opposed", "J_meV": -1.57}, {"pair": "Zr2–Zr2", "distance_Å": 6.29, "neighbours": 1, "spins": "opposed", "J_meV": -0.8}, {"pair": "Sc1–Zr2", "distance_Å": 3.18, "neighbours": 1, "spins": "parallel", "J_meV": 0.5}, {"pair": "Sc1–Zr2", "distance_Å": 3.18, "neighbours": 1, "spins": "opposed", "J_meV": -0.12}, {"pair": "Sc1–Zr2", "distance_Å": 3.43, "neighbours": 2, "spins": "parallel", "J_meV": 5.96}, {"pair": "Sc1–Zr2", "distance_Å": 8.48, "neighbours": 1, "spins": "opposed", "J_meV": -1.09}, {"pair": "Sc1–Zr2", "distance_Å": 8.48, "neighbours": 1, "spins": "opposed", "J_meV": -0.78}]}, "ground_state": {"method": "r²SCAN", "program": "dft", "energy_above_hull_meV_per_atom": 113, "magnetic_order": "antiferromagnetic", "kind_of_order_is_decided_in_this_method": false}, "notes_on_the_results": {"notes": ["In this calculation it is a metal.", "All of one atom's couplings add up to: Sc1 +15.4, Zr2 +13.1 meV. In such a sum each counts as positive where it favours this order. The model fades them out between 7 and 14 Å, and each sum is of the faded ones, though the chief couplings are given whole. Couplings that aren't listed change these sums markedly. Pairs that the crystal's symmetry relates have different couplings in this order, which no Heisenberg model on a rigid lattice would give. The couplings are therefore averaged, and then add up to: Sc1 +14.3, Zr2 +10.6 meV. In the model, parallel spins lie 6.3 meV per spin above this order, with the structure held.", "Cooled in UppASD, the model ends in a spiral or canted state, 2.4 meV per spin below this order. That gain is 28.9% of the cooled state's energy. In that state the Zr2–Zr2 pairs at 3.03 Å that are opposed in this order have a mean cosine of −0.06, and the Zr2–Zr2 pairs at 5.81 Å that are opposed in this order have a mean cosine of +0.88. That is for the averaged couplings. With those that were calculated, a small turn lowers this order's energy markedly, so a canted state or another order may lie lower.", "In a classical Monte Carlo (UppASD) the cooled state orders at 42 K, against 64 K in mean field. Since that state isn't the collinear order that was calculated, neither of its temperatures is given as a value. Couplings from small turns may not hold so far from the calculated order, so they suggest only that turning some spins would lower it. Moments this small change their size as they turn, which the model leaves out, so the temperatures may be wrong by a factor of two or more.", "The remaining notes are on the crystal's structure and ground state.", "The magnetic order is undecided, since the lowest states are too close to rank with confidence. Only some starts reach its moments, and DFT often gives such a metal moments that the real one lacks, so this one's may not be real."]}, "run_times": {"this_property": ["r²SCAN single point (16 atoms, 45 k-points, spin-polarised, light settings): 14 s on 16 vCPUs (AMD EPYC).", "r²SCAN single point with exchange couplings (16 atoms, 288 k-points, spin-polarised): 92 min on 16 vCPUs (AMD EPYC).", "UppASD, classical Heisenberg Monte Carlo temperature scan with the model's ground state (6 spins and 554 couplings per cell, supercells of some thousands of spins): 1.7 min on 16 vCPUs (Intel Xeon).", "Together these used 25 vCPU-hours."]}}